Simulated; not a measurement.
{"formula": "LiH2PO4", "space_group": "Pna2_1", "property": "elastic stiffness", "method": {"name": "r²SCAN, from the stresses under strains of about 1% with the atoms relaxed, at 0 K", "program": "dft", "known_error": "In our tests of r²SCAN on semiconductors and insulators without moments, the bulk modulus was typically 6% from the measured one (167 crystals), and the shear modulus 4%, mostly too high (57)."}, "notes": ["The constants are the independent ones, in Voigt's notation, with x along a and y in the plane of a and b.", "The first three moduli are a polycrystal's, as Hill's means of Reuss's and Voigt's bounds, and they give the sound speeds and the Debye temperature. The hydrostatic bulk modulus is a single crystal's, in the limit of zero pressure. The minimum conductivity is Cahill's estimate of what vibrations alone would carry in the same solid fully disordered, at high temperature, and isn't the crystal's.", "An elastically stable crystal can still have unstable vibrations.", "The remaining notes are on the crystal's structure and ground state.", "The gap in r²SCAN is typically 20 to 30% too narrow, by our tests."], "structure": {"cell": {"a": 6.249, "b": 7.606, "c": 6.862}, "sites": [["Li", "4a", 0.0128, 0.2299, 0], ["H", "4a", -0.0217, 0.1055, 0.5627], ["H", "4a", 0.0452, 0.6415, 0.8859], ["P", "4a", 0.2022, 0.571, 0.1732], ["O", "4a", 0.0667, 0.4087, 0.1936], ["O", "4a", 0.0695, 0.004, 0.5994], ["O", "4a", 0.1154, 0.6951, 0.0057], ["O", "4a", 0.2293, 0.6854, 0.3495]], "relaxed_in": "r²SCAN", "starting_structure": "a measured one from the Crystallography Open Database"}, "values": {"bulk_modulus_GPa": 34.1, "shear_modulus_GPa": 20.3, "young_modulus_GPa": 50.8, "poisson_ratio": 0.25, "elastically_stable": true, "elastic_constants_GPa": {"C11": 46.7, "C12": 20.5, "C13": 26.6, "C22": 63.1, "C23": 21.1, "C33": 63.1, "C44": 22.7, "C55": 22.8, "C66": 23.5}, "density_g_per_cm3": 2.12, "hydrostatic_bulk_modulus_GPa": 33.7, "bulk_modulus_bounds_GPa": [33.7, 34.4], "shear_modulus_bounds_GPa": [19.8, 20.8], "universal_anisotropy_index": 0.26, "bulk_over_shear_modulus": 1.68, "young_moduli_along_x_y_z_GPa": [33.1, 52.2, 46.3], "linear_compressibilities_along_x_y_z_per_TPa": [13.3, 9.12, 7.18], "longitudinal_sound_speed_km_per_s": 5.37, "transverse_sound_speed_km_per_s": 3.1, "mean_sound_speed_km_per_s": 3.44, "debye_temperature_K": 472, "minimum_lattice_thermal_conductivity_W_per_m_K": 1.4}, "measured": ["Measured: density 2.03 g/cm³."], "ground_state": {"method": "r²SCAN", "program": "dft", "energy_above_hull_meV_per_atom": 0, "magnetic_order": "none"}, "run_times": {"this_property": ["r²SCAN relaxation in a fixed cell for the elastic constants, 7 runs (32 atoms, 72 k-points): from 15 s (2 steps) to 38 s (7 steps) on 16 vCPUs (AMD EPYC), summing to 3.6 min."]}}